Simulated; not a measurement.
{"formula": "BaGaGe", "space_group": "P6_3/mmc", "property": "phonon spectrum", "method": {"name": "harmonic phonons by finite displacements in r²SCAN", "program": "Our DFT code for the forces and phonopy 4.13 for the interpolation, with our own scripts for the force constants and sums", "known_error": "In our tests of r²SCAN, 11 of 136 crystals with a measured structure had an imaginary mode, and in 7 crystals whose lowest mode was at 20i to 73i cm⁻¹, VASP's lay within 9 cm⁻¹ of it."}, "notes": ["The force constants are from frozen waves at 8 distinct wavevectors, on a superlattice that is at least 15 Å across. The softest waves were calculated again with more k-points.", "The electrons are smeared by 0.15 eV, which weakens any anomaly that comes from the Fermi surface.", "The zone's boundary is listed only where a wave doubles the cell.", "In a metal an imaginary mode can depend on the functional: in our test on a compound without moments, one of about 70i cm⁻¹ in r²SCAN was a real 75 in PBEsol.", "The k-points can move a metal's low modes far: in our tests a denser mesh raised one by half in one metal, and made a large imaginary one real in another.", "The dispersion's lines are in the reciprocal axes of the conventional cell, and run from Γ up to the wave that doubles the primitive cell. A point with * is interpolated, which is least sure for the lowest branches, and can make a real mode imaginary. A mode with * that lies below the lowest calculated one may be the interpolation's own error.", "A negative frequency is an imaginary one.", "Wavevectors q are in the reciprocal axes of the conventional cell."], "caution": "Some of these results are doubtful; see the notes after them.", "structure": {"cell": {"a": 4.33, "c": 20.593}, "sites": [["Ba", "2a", 0, 0, 0], ["Ba", "2b", 0, 0, 0.25], ["Ga", "4f", "1/3", "2/3", 0.1351], ["Ge", "4f", "1/3", "2/3", 0.6165]], "relaxed_in": "r²SCAN", "starting_structure": "a calculated one from the Materials Project"}, "values": {"has_imaginary_modes": true, "most_imaginary_frequency_cm-1": -16, "most_imaginary_at": "q = (1/6, 1/6, 0)", "highest_frequency_cm-1": 237, "optical_frequencies_at_gamma_cm-1": [40, 40, 42, 42, 56, 58, 64, 66, 68, 68, 71, 71, 76, 76, 92, 92, 96, 97, 97, 99, 101, 101, 111, 113, 117, 235, 235, 235, 235, 236, 236, 237, 237], "frequencies_at_zone_boundary_cm-1": {"L": [7, 7, 45, 45, 66, 66, 70, 70, 78, 78, 82, 82, 84, 84, 90, 90, 93, 93, 95, 95, 100, 100, 108, 108, 180, 180, 180, 180, 184, 184, 188, 188, 214, 214, 216, 216], "M": [8, 10, 40, 48, 64, 68, 69, 72, 74, 80, 83, 83, 83, 84, 90, 91, 92, 92, 94, 97, 99, 101, 107, 109, 179, 180, 180, 181, 183, 186, 186, 189, 214, 214, 214, 216], "A": [21, 21, 21, 21, 30, 30, 59, 59, 59, 59, 62, 62, 67, 67, 80, 80, 86, 86, 86, 86, 100, 100, 100, 100, 107, 107, 115, 115, 235, 235, 235, 235, 236, 236, 236, 236]}, "dispersion_cm-1": {"(ζ, 0, 0)": {"ζ = 0": [0, 0, 0, 40, 40, 42, 42, 56, 58, 64, 66, 68, 68, 71, 71, 76, 76, 92, 92, 96, 97, 97, 99, 101, 101, 111, 113, 117, 235, 235, 235, 235, 236, 236, 237, 237], "ζ = 1/4*": [15, 34, 42, 43, 52, 53, 53, 61, 62, 62, 67, 76, 78, 78, 85, 86, 86, 95, 100, 100, 102, 103, 104, 110, 121, 124, 125, 126, 218, 219, 219, 220, 222, 223, 223, 224], "ζ = 1/3*": [-23, 19, 36, 41, 60, 62, 62, 68, 68, 69, 71, 77, 80, 84, 87, 89, 90, 95, 100, 103, 104, 104, 105, 106, 141, 144, 145, 147, 208, 209, 209, 210, 218, 218, 218, 220], "ζ = 1/2": [8, 10, 40, 48, 64, 68, 69, 72, 74, 80, 83, 83, 83, 84, 90, 91, 92, 92, 94, 97, 99, 101, 107, 109, 179, 180, 180, 181, 183, 186, 186, 189, 214, 214, 214, 216]}, "(ζ, ζ, 0)": {"ζ = 0": [0, 0, 0, 40, 40, 42, 42, 56, 58, 64, 66, 68, 68, 71, 71, 76, 76, 92, 92, 96, 97, 97, 99, 101, 101, 111, 113, 117, 235, 235, 235, 235, 236, 236, 237, 237], "ζ = 5/24*": [-20, 31, 36, 39, 60, 65, 65, 69, 73, 74, 75, 80, 81, 82, 84, 88, 98, 103, 103, 103, 106, 108, 109, 110, 139, 142, 142, 144, 200, 201, 202, 203, 219, 219, 220, 220], "ζ = 1/3": [45, 45, 46, 46, 69, 69, 75, 75, 81, 83, 85, 85, 85, 86, 86, 86, 95, 95, 95, 95, 113, 114, 118, 120, 167, 167, 167, 167, 173, 173, 176, 176, 214, 214, 216, 216], "ζ = 1/2": [8, 10, 40, 48, 64, 68, 69, 72, 74, 80, 83, 83, 83, 84, 90, 91, 92, 92, 94, 97, 99, 101, 107, 109, 179, 180, 180, 181, 183, 186, 186, 189, 214, 214, 214, 216]}, "(0, 0, ζ)": {"ζ = 0": [0, 0, 0, 40, 40, 42, 42, 56, 58, 64, 66, 68, 68, 71, 71, 76, 76, 92, 92, 96, 97, 97, 99, 101, 101, 111, 113, 117, 235, 235, 235, 235, 236, 236, 237, 237], "ζ = 1/4*": [11, 11, 15, 31, 31, 44, 50, 50, 62, 66, 66, 66, 66, 68, 70, 80, 80, 90, 90, 90, 98, 98, 100, 100, 103, 110, 113, 116, 235, 235, 235, 235, 236, 236, 236, 236], "ζ = 1/2": [21, 21, 21, 21, 30, 30, 59, 59, 59, 59, 62, 62, 67, 67, 80, 80, 86, 86, 86, 86, 100, 100, 100, 100, 107, 107, 115, 115, 235, 235, 235, 235, 236, 236, 236, 236]}}, "density_of_states": {"bin_width_cm-1": 20, "percent_of_modes": [1, 4, 9, 17, 20, 16, 2, 3, 4, 5, 11, 6], "percent_imaginary": 0.8}, "mean_frequency_cm-1": null, "zero_point_energy_meV_per_atom": null, "vibrational_entropy_J_per_K_mol_atoms": null, "isochoric_heat_capacity_J_per_K_mol_atoms": null}, "ground_state": {"method": "r²SCAN", "program": "our DFT code", "energy_above_hull_meV_per_atom": 0, "magnetic_order": "none"}, "notes_on_the_results": {"notes": ["There are imaginary modes at 1 of the 8 wavevectors that were calculated. The lowest calculated mode is 16i cm⁻¹ at q = (1/6, 1/6, 0). It has 73% of its kinetic energy on Ga and 25% on Ge, and moves the atoms mostly along c. Ga moves furthest. So the crystal, as calculated, would probably distort at 0 K, unless zero-point motion prevents it. Heat can make such a structure stable, which harmonic phonons can't show.", "The sums over the modes don't count as values, since they need every mode to be real. With every imaginary mode, which is 0.8% of all, taken as a real one of the same size, the sums over the zone give a mean frequency of 114 cm⁻¹, a zero-point energy of 21.1 meV per atom, and at 298 K an entropy of 44.4 and a heat capacity of 24.2 J/(K·mol of atoms).", "The remaining notes are on the crystal's structure and ground state.", "An estimate puts this formula's other structure higher. It rests on a stored DFT result in our DFT code's r²SCAN+rVV10, shifted by a fit to the scale of our DFT code's r²SCAN. Only the shift depends on a structure that a learned potential relaxed."]}, "run_times": {"this_property": ["Our DFT code, r²SCAN single point, 63 runs: from 12 s (12 atoms, 576 k-points) to 12 min (72 atoms, 128 k-points) on 16 vCPUs, summing to 4.5 h.", "phonopy, phonon spectrum and thermal properties from given force constants (12 atoms): 1 s on 4 vCPUs (Intel Xeon).", "phonopy, phonon density of states from given force constants (12 atoms): 1 s on 4 vCPUs (Intel Xeon).", "phonopy, phonon dispersion from given force constants (12 atoms): 1 s on 4 vCPUs (Intel Xeon).", "Together these used 72 vCPU-hours."]}}